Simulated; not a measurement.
{"formula": "RhIr3", "space_group": "I4/mmm", "property": "plasma frequency and Fermi velocity", "method": {"name": "r²SCAN", "program": "The DFT code and BoltzTraP2 26.3.1", "known_error": "In our tests on 28 metals, its plasma frequencies missed the measured ones by 13% in the median and were mostly too high, most of all in the magnets Fe and FeSn, at 1.7 and 2.6 times the measured."}, "notes": ["BoltzTraP2 interpolated the bands from 5517 irreducible k-points. The sums over the Fermi surface are at 300 K, without spin–orbit coupling. The plasma frequency is Drude's, unscreened. All electrons are taken to have one mean free path λ, which isn't calculated. Correlations that make electrons heavier are left out."], "structure": {"cell": {"a": 3.83, "c": 7.669}, "sites": [["Rh", "2a", 0, 0, 0], ["Ir", "2b", 0, 0, 0.5], ["Ir", "4d", 0, 0.5, 0.25]], "relaxed_in": "r²SCAN", "starting_structure": "a calculated one from the Materials Project"}, "values": {"plasma_frequency_eV": 8.95, "rms_fermi_velocity_1e5_m_per_s": 6.81, "resistivity_times_mean_free_path_1e-16_ohm_m2": 4.43, "lowest_plasma_frequency_eV": 8.33, "highest_plasma_frequency_eV": 9.25, "resistivity_times_mean_free_path_along_best_axis_1e-16_ohm_m2": 4.21, "resistivity_times_mean_free_path_along_worst_axis_1e-16_ohm_m2": 4.97}, "ground_state": {"method": "r²SCAN", "program": "dft", "energy_above_hull_meV_per_atom": 2, "magnetic_order": "none"}, "notes_on_the_results": {"notes": ["The plasma frequency is 9.25 eV in the ab plane and 8.33 along c, with a root mean square of 8.95.", "The resistivity times λ is 4.21 × 10⁻¹⁶ Ω m² in the ab plane and 4.97 along c, with a harmonic mean of 4.43."]}, "run_times": {"this_property": ["r²SCAN single point with band energies, 7 runs (4 atoms, 800 k-points): from 7 s (bands at 163 k-points) to 16 s (bands at 851 k-points) on 4 vCPUs (AMD EPYC), summing to 66 s.", "r²SCAN single point with band energies, 5 runs (4 atoms, 800 k-points): from 7 s (bands at 1,021 k-points) to 11 s (bands at 1,839 k-points) on 16 vCPUs (AMD EPYC), summing to 45 s.", "BoltzTraP2, band interpolation and Boltzmann transport, 4 runs (4 atoms, 7 bands): from 16 s (163 irreducible k-points) to 36 s (2,041 irreducible k-points) on 4 vCPUs (Intel Xeon), summing to 84 s.", "BoltzTraP2, band interpolation and Boltzmann transport (4 atoms, 7 bands, 5,517 irreducible k-points): 2.1 min on 32 vCPUs (AMD EPYC).", "Together these used 90 vCPU-minutes."]}}